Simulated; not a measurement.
{"formula": "K2CdPb", "space_group": "Cmcm", "property": "surface energy and band edges", "of": {"face": "(0 0 1)", "terminations": ["Cd, with K2Pb at 1.63 Å beneath it as cut", "K2Pb, with Cd at 1.63 Å beneath it as cut"]}, "method": {"name": "r²SCAN on a slab, with HSE06 for the band edges that are marked so", "program": "dft", "known_error": "In our tests on ten faces, ionisation energies were on average 0.4 eV off in HSE06 and 0.8 in r²SCAN, and up to 1.1 and 1.7 too low (MgO), and seven faces' affinities 0.3 and 0.4 eV off on average, and up to 0.9 and 1.2; the surface energy is untested."}, "notes": ["The band edges given are the crystal's own.", "The surface stress is rough: in our test on one face of a metal, it went from 0.8 to 1.9 N/m with the mesh and the thickness.", "The slab's two sides differ, so its energy and stress are their means, and any pair of numbers is in the order of the terminations.", "The slab is bare and stoichiometric. A learned potential (PET-OMat) chose its cut and starting positions, from which r²SCAN relaxed it, with its middle held. A reconstruction may have been missed.", "The remaining notes are on the crystal's structure and ground state.", "A measured crystal that otherwise matches it is reported with a distortion to a lower symmetry, which the calculated one lacks.", "The crystal's relaxation began in space group Ama2 with 8 atoms in the primitive cell, and ended within 0.03 Å of the higher symmetry of space group Cmcm.", "The ground state's two gaps alone don't show whether spin–orbit coupling has inverted the bands.", "Without spin–orbit coupling, the gap in r²SCAN of a compound of Pb, Bi or Po can be far wider than the real one, as it is in PbTe and Bi₂Te₃."], "caution": "Some of these results are doubtful; see the notes after them.", "values": {"mean_surface_energy_J_per_m2": 0.44, "ionisation_energy_eV": [3.26, 2.8], "electron_affinity_eV": [3.14, 2.68], "ionisation_energy_hse06_eV": [3.23, 2.86], "electron_affinity_hse06_eV": [3.01, 2.64], "work_function_eV": [3.27, 2.81], "mean_tensile_surface_stress_averaged_over_directions_N_per_m": 0.1, "outer_atoms_move_out_from_slab_middle_A": [{"Cd": -0.37}, {"K": 0.05, "Pb": -0.2}]}, "structure": {"cell": {"a": 11.027, "b": 8.646, "c": 6.504}, "sites": [["K", "8g", 0.1736, 0.354, 0.25], ["Cd", "4a", 0, 0, 0], ["Pb", "4c", 0, 0.7285, 0.25]], "relaxed_in": "r²SCAN", "starting_structure": "a measured one from the Crystallography Open Database", "slab": {"atoms": 24, "thickness_A": 19.5, "surface_cell": {"a": 7.01, "b": 7.01, "gamma": 103.8}}}, "ground_state": {"method": "r²SCAN", "program": "dft", "energy_above_hull_meV_per_atom": 0, "magnetic_order": "none"}, "notes_on_the_results": {"notes": ["The slab has no gap, because its faces have states of their own or charge passes between them. Moments or a larger reconstruction could open a gap and lower the energy.", "HSE06 was run on a mesh that is coarse for a slab with no gap, so its band edges are less sure.", "The cut breaks 8.4 K–Pb (3.84 Å) and 2.1 Cd–Pb (2.86 Å) bonds per nm², besides 8.4 K–Cd (3.96 to 4.15 Å), 8.4 K–K (4.08 to 4.12 Å) and 2.1 Cd–Cd (3.25 Å) contacts, for the two new faces together.", "The values leave out spin–orbit coupling, which takes the crystal's gap from 0.12 to 0.24 eV, and can move both band edges. If it inverts the bands, the real face may have states that cross the gap.", "Another cut of this face gives 0.43 J/m²."]}, "run_times": {"this_property": ["The learned potential PET-OMat, first guess at the structure, which DFT may not use (8 atoms): 8 s on 4 vCPUs (AMD EPYC).", "The learned potential PET-OMat, screening and relaxations of candidate slabs, 3 runs (at most 128 atoms): from 37 s (1 face) to 3.1 min (14 faces) on 16 vCPUs (AMD EPYC), summing to 4.4 min.", "r²SCAN relaxation in a fixed cell, 10 runs (cell with vacuum): from 11 s (24 atoms, 12 k-points, 4 steps) to 2.8 min (48 atoms, 18 k-points, 4 steps) on 16 vCPUs, summing to 9.9 min.", "r²SCAN single point, 12 runs: from 20 s (16 atoms, 64 k-points, cell with vacuum) to 3.8 min (48 atoms, 32 k-points, cell with vacuum) on 16 vCPUs, summing to 12 min.", "r²SCAN single point, 7 runs: from 21 s (8 atoms, 96 k-points) to 64 s (16 atoms, 20 k-points, cell with vacuum) on 4 vCPUs (Intel Xeon), summing to 3.9 min.", "r²SCAN single point with band energies, 2 runs (20 k-points, bands at 16 k-points, cell with vacuum): 49 s (24 atoms) and 94 s (32 atoms) on 16 vCPUs (Intel Xeon).", "r²SCAN single point with band energies, 2 runs (8 atoms, bands at 1 k-point): 18 s (60 k-points) and 18 s (64 k-points) on 4 vCPUs (Intel Xeon).", "HSE06 single point with band energies (8 atoms, 60 k-points, bands at 3 k-points): 22 s on 16 vCPUs (AMD EPYC).", "HSE06 single point with band energies (8 atoms, 60 k-points, bands at 5 k-points): 35 s on 16 vCPUs (AMD EPYC).", "HSE06 single point, 4 runs (cell with vacuum): from 26 s (16 atoms, 9 k-points) to 2.0 min (32 atoms, 6 k-points) on 16 vCPUs, summing to 4.7 min.", "Together these used 9.4 vCPU-hours.", "These runs were for 4 cuts of its faces together."]}}